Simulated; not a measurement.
{"formula": "In3AsP2", "space_group": "Cc", "property": "doping limits", "method": {"name": "r²SCAN+rVV10 supercells of the charged native defects, at one k-point, corrected for their size, and set against HSE06's band edges", "program": "VASP 6.6.1, with our DFT code for the band edges and the permittivity, and pydefect 0.10.1 for the correction", "known_error": "Where two crystals' limits differed by 0.75 eV or more, the one with the lower value had reached the higher measured carrier density in 26 of 26 p-type pairs, mostly against three oxides, and 36 of 47 n-type ones, and in wide gaps the limits can be too hopeful by 0.7 eV or more."}, "notes": ["A limit is the Fermi level at which the first of these native defects costs nothing, and says nothing of whether a dopant dissolves or is shallow."], "caution": "The crystal's structure or ground state is in some doubt; see the notes after the results.", "values": {"host_band_gap_eV": 1.07, "p_type_limit_above_valence_band_eV": -0.58, "n_type_limit_below_conduction_band_eV": -0.9, "growth_for_these_limits": "the best for each doping"}, "structure": {"cell": {"a": 7.286, "b": 12.624, "c": 7.284, "beta": 109.45}, "sites": [["In", "4a", 0, 0.083, 0], ["In", "4a", 0.0097, 0.2459, 0.5008], ["In", "4a", 0.0118, 0.4124, 0.0086], ["As", "4a", 0.3821, 0.0842, 0.1275], ["P", "4a", 0.3819, 0.2517, 0.6285], ["P", "4a", 0.3825, 0.417, 0.1282]], "relaxed_in": "r²SCAN+rVV10", "starting_structure": "a calculated one from the Alexandria database"}, "ground_state": {"method": "r²SCAN+rVV10", "program": "our DFT code", "energy_above_hull_meV_per_atom": 2, "magnetic_order": "none"}, "notes_on_the_results": {"notes": ["The limits are from vacancies of In, As and P; interstitial In, As and P; the antisites In on As, In on P, As on In, As on P, P on In and P on As. Net charges are in brackets, with any spin. The elements' usual charges are no guide here, so each is taken with its electrons paired at growing charges of both signs, up to one that is too great for it, and beyond 4 only as far as its ions' full charges lead. Unpaired electrons are tried where one of those states has a level for them. A listed state needn't be the defect's stable one anywhere in the gap, and at a high charge may include carriers that the host traps beside it. A defect that rebuilds its bonds in a way that wasn't calculated may cost less, which would make a limit too hopeful. The supercell has 48 atoms, and its images lie 11.1 Å apart. There, at one mean-value k-point, away from Γ, VASP relaxed 230 defect structures with PBEsol, and then, with r²SCAN+rVV10, each defect's best at each charge that it held. A relaxation stops, often at its first step in the second functional, once it is predicted to gain under 4 meV more in the first or 8 meV in the second, and that gain is counted. One that runs out of steps may have up to 50 meV left. The size correction (after Kumagai and Oba) uses a static permittivity of 13.4.", "Aligned by the mean electrostatic potential, HSE06's valence-band top lies 0.20 eV below r²SCAN+rVV10's, and its conduction-band bottom 0.13 eV above r²SCAN+rVV10's, whose gap is 0.74 eV with the supercell's settings. The chemical potentials are bounded by the crystal's competing phases, calculated in our DFT code with r²SCAN+rVV10 at 0 K. Any lower form of its own formula is ignored. These energies put the crystal 2 meV per atom above its competing phases of other formulas, which is within the functional's error, so it is taken as level with them, which narrows the chemical potentials' range or fixes them.", "p-type limit: −0.58 eV, counted from the valence-band top into the gap, and so inside the band. Only with the Fermi level there would the P vacancy (3+) and As on In (2+) cost nothing. This is with chemical potentials, counted from the elements at 0 K, of −0.31 eV for In, −0.41 eV for As and −0.39 eV for P, in equilibrium with solid InAs from the Materials Project and solid InP from the Materials Project.", "In that growth, with the Fermi level at the valence-band top, the formation energies, in the order in which the donors would pin it, are 1.74 eV for the P vacancy (3+), 1.16 eV for As on In (2+), 2.42 eV for In on P (4+), 1.24 eV for P on In (2+), 1.89 eV for the As vacancy (3+), 2.55 eV for In on As (4+), 2.10 eV for interstitial In (3+), 2.23 eV for In on P (3+, spin 1/2), 2.35 eV for In on As (3+, spin 1/2), 2.70 eV for interstitial As (3+), 3.00 eV for interstitial P (3+), 2.05 eV for In on As (2+, spin 1), 2.06 eV for the As vacancy (2+, spin 1/2), 2.08 eV for the P vacancy (2+, spin 1/2), 2.10 eV for interstitial In (2+, spin 1/2), 2.14 eV for In on P (2+), 2.71 eV for interstitial As (2+, spin 1/2), 2.92 eV for interstitial P (2+, spin 1/2), 1.62 eV for the P vacancy (+), 1.64 eV for As on In (+, spin 1/2), 1.90 eV for the As vacancy (+), 1.99 eV for In on P (+, spin 1/2), 2.03 eV for P on In (+, spin 1/2), 2.05 eV for In on As (+, spin 1/2), 2.48 eV for interstitial In (+), 2.50 eV for the In vacancy (+), 2.61 eV for interstitial P (+) and 2.94 eV for interstitial As (+). Where a defect costs more at a greater charge, by these energies it never takes that charge with the Fermi level in the gap. Around the P vacancy (3+), its 4 nearest In (at first 2.55 Å away) move about 0.5 Å outwards.", "n-type limit: −0.90 eV, counted from the conduction-band bottom into the gap, and so inside the band. Only with the Fermi level there would the In vacancy (3−) and the P vacancy (3−) cost nothing. This is with chemical potentials, counted from the elements at 0 K, of −0.19 eV for In, −0.53 eV for As and −0.51 eV for P, in equilibrium with solid InAs from the Materials Project and solid InP from the Materials Project.", "In that growth, with the Fermi level at the conduction-band bottom, the formation energies, in the order in which the acceptors would pin it, are 2.69 eV for the In vacancy (3−), 2.69 eV for the P vacancy (3−), 3.92 eV for the P vacancy (4−, spin 1/2), 3.00 eV for the As vacancy (3−), 4.20 eV for the As vacancy (4−, spin 1/2), 2.21 eV for In on P (2−), 2.26 eV for In on As (2−), 2.26 eV for the P vacancy (2−, spin 1/2), 2.52 eV for the As vacancy (2−, spin 1/2), 5.50 eV for As on P (4−), 4.43 eV for As on P (3−, spin 1/2), 2.98 eV for the In vacancy (2−, spin 1/2), 3.17 eV for As on P (2−), 6.65 eV for As on In (4−), 6.81 eV for P on In (4−), 5.18 eV for As on In (3−, spin 1/2), 8.70 eV for P on In (5−, spin 1/2), 8.79 eV for As on In (5−, spin 1/2), 1.79 eV for the P vacancy (−), 10.79 eV for P on In (6−), 10.90 eV for As on In (6−), 6.06 eV for P on In (3−, spin 1/2), 2.04 eV for the As vacancy (−), 4.10 eV for As on In (2−), 2.05 eV for In on P (−, spin 1/2), 2.12 eV for In on As (−, spin 1/2), 6.62 eV for interstitial P (3−), 4.43 eV for P on In (2−), 7.14 eV for interstitial In (3−), 7.39 eV for interstitial As (3−), 5.71 eV for interstitial P (2−, spin 1/2), 6.32 eV for interstitial As (2−, spin 1/2), 3.24 eV for As on In (−, spin 1/2), 3.60 eV for the In vacancy (−, spin 1), 3.65 eV for P on In (−, spin 1/2), 3.69 eV for interstitial P (−), 3.80 eV for interstitial As (−) and 5.45 eV for interstitial In (−). Where a defect costs more at a greater charge, by these energies it never takes that charge with the Fermi level in the gap. For a lower form of interstitial As (3−) there is only a rough estimate from PBEsol, by which it would pin the Fermi level later. Around the In vacancy (3−), its 2 nearest P (at first 2.55 Å away) move about 0.3 Å inwards, and its 2 nearest As (at first 2.62 Å away) move about 0.4 Å inwards.", "The In vacancy (3+), the In vacancy (2+), In on As (6+), In on As (5+), In on P (6+), In on P (5+), As on In (4+), As on In (3+), As on P (2+), As on P (+), P on In (4+), P on In (3+), P on As (2+) and P on As (+) are left out, since each doesn't hold that charge here, and takes electrons from the valence band or from distant atoms. Interstitial In (2−), In on As (4−), In on As (3−), In on P (4−), In on P (3−), As on P (−), P on As (2−) and P on As (−) are left out, since each doesn't hold that charge here, and gives electrons to the conduction band or to distant atoms. Whether a defect holds a charge was tested only in PBEsol or r²SCAN, so a state that is left out might be held with the Fermi level between r²SCAN's band edge and HSE06's. Both limits lie beyond r²SCAN's own band edges, so such a state could pin the Fermi level sooner. A hole or an electron in a wide orbital that is made of a band's own states is taken to move with that band's edge from r²SCAN to HSE06. The formation energies above include that change, which is 0.20 eV for the P vacancy (2+, spin 1/2), 0.20 eV for interstitial P (2+, spin 1/2), 0.39 eV for In on P (2+), 0.39 eV for the In vacancy (−, spin 1), 0.20 eV for the In vacancy (2−, spin 1/2), 0.26 eV for interstitial In (−), 0.26 eV for As on In (4−), 0.53 eV for As on In (6−), 0.13 eV for As on In (5−, spin 1/2), 0.26 eV for P on In (6−) and 0.13 eV for P on In (5−, spin 1/2). Far inside a band, a charge state that wasn't calculated can form first. So may one that the defect doesn't hold at the band's edge. Such a limit can therefore be too hopeful, by up to about 1 eV.", "The remaining notes are on the crystal's structure and ground state.", "At its size, the gap in r²SCAN+rVV10 is typically 20 to 40% too narrow, by our tests, and can be under half the real one."]}, "run_times": {"this_property": ["Our DFT code, r²SCAN single point, 2 runs (12 atoms): 7 s (36 k-points) and 27 s (5×5×5 k-mesh) on 4 vCPUs.", "Our DFT code, r²SCAN single point with band energies, 2 runs (12 atoms): 12 s (4×4×4 k-mesh, bands at 4 k-points) and 39 s (80 k-points, bands at 129 k-points) on 4 vCPUs.", "Our DFT code, r²SCAN single point with band energies (12 atoms, 80 k-points, bands at 5 k-points): 8 s on 16 vCPUs (Intel Xeon).", "Our DFT code, HSE06 single point (12 atoms, 60 k-points): 3.5 min on 16 vCPUs (Intel Xeon).", "Our DFT code, r²SCAN DFPT Γ-point phonons, permittivity and Born charges with their ground state (12 atoms, 5×5×5 k-mesh, further k-points of its own for the field's response): 2.0 min on 16 vCPUs (AMD EPYC).", "pydefect, finite-size charge corrections, 300 runs: 1 to 4 s each on 4 vCPUs, summing to 11 min.", "Its runs, timed or not, include those on the perfect crystal, and any on an element, but not those behind its hull of competing phases."]}}